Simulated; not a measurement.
{"material": "amorphous Sn₄₃In₂₅Ge₂₁Ga₁₁ oxide", "family": "amorphous oxide semiconductors", "design": {"base": "Sn", "second": "Ge", "second_percent": 21, "third": "Ga", "third_percent": 11, "fourth": "In", "fourth_percent": 25}, "nominal_atomic_percent": {"Ga": 3.9, "Ge": 7.45, "In": 8.87, "O": 64.54, "Sn": 15.25}, "method": "The learned potential PET-MAD-S 1.6 cooled 6 melts of about 99 atoms (starting temperature 3300 to 4000 K) at 73 to 87 K/ps, with its pressure corrected to DFT's, to 45% of their starting temperature, and then to 300 K in a few ps. r²SCAN+rVV10 then relaxed each glass's atoms and volume at 0 K. Springs kept the hot anions from pairing. So fast a quench leaves more disorder than a real glass has, and the composition may really crystallise or unmix. VASP then calculated the cells in r²SCAN+rVV10 at one k-point, without spin. A cell counts as relaxed if no force is over 0.15 eV/Å. A learned potential proposes how the ions follow a strain or a field, and directions in which it slides are pinned. That can leave one cell's modulus a fifth too high. The moduli are Voigt's averages, an upper bound. Neighbours are counted within 1.32 times the cation's usual distance to its three nearest anions, and their means are over the cations. The mean bond length averages each kind of bond's median. The formation energy is from the elements' crystals and molecules, whose runs had their own cutoff and k-meshes, with no correction. The electrons' responses are plain r²SCAN's. ε∞ is from our DFT code, by perturbation theory on a 3×3×3 mesh, with the cells as VASP had relaxed them. The ions' part of κ is VASP's, with Born charges from a finite field at one k-point. The spectrum is VASP's, of independent electrons on a 3×3×3 mesh, with the empty bands raised by HSE06's shift. Tauc's line is fitted where α is 30,000 to 200,000 per cm, and no gap is given where it ends well below the cells' lowest transitions. The index is at 633 nm, from our DFT code's ε∞, with that spectrum's dispersion.", "check_against_measurements": {"summary": "Against measurements on dense films and bulk glasses of oxides and oxynitrides, this method's mean error, and its root-mean-square error in a change, were: density 1% low and 5% (45 cases); Young's modulus 18% low and 21% (29 cases); index 1% high and 3% (34 cases); dielectric constant κ 3% low and 37% (76 cases); Tauc gap 13% low and 23% (31 cases, and 1 with no value). Over amorphous materials of all sorts, they were 1% high and 2% for 50 bond lengths, and 1% high and 13% for 53 coordination numbers. No formation energy or thermal conductivity was compared. Those cases had ε∞ from VASP's finite field at one k-point, so the index and κ with our DFT code's ε∞ haven't been compared with measurements.", "properties": {"density": {"bar": "met", "least_change_taken_as_resolved": "12%"}, "Young's modulus": {"bar": "missed, with an error in a change of 21% (23% among films), against a bar of 11% and 64% for predicting no change", "least_change_taken_as_resolved": "26%"}, "refractive index": {"bar": "missed, with an error in a change of 4.1% among films, against a bar of 3.5% and 19% for predicting no change", "least_change_taken_as_resolved": "7%"}, "dielectric constant κ": {"bar": "missed, with an error in a change of 37% (45% among films), against a bar of 15% and 90% for predicting no change", "least_change_taken_as_resolved": "57%"}, "mean bond length": {"bar": "missed, with an error in a change of 2.7% among films, against a bar of 2% and 22% for predicting no change", "least_change_taken_as_resolved": "4%"}, "mean coordination number": {"bar": "missed, with an error in a change of 13% (15% among films), against a bar of 10% and 69% for predicting no change", "least_change_taken_as_resolved": "17%"}}}, "density_g_per_cm3": {"mean": 6.145, "standard_error": 0.054, "cells": 6}, "youngs_modulus_gpa": {"mean": 118.186, "standard_error": 5.586, "cells": 5}, "refractive_index": {"mean": 2.064, "standard_error": 0.014, "cells": 4}, "static_dielectric_constant": {"mean": 13.85, "standard_error": 0.524, "cells": 4}, "mean_coordination": {"mean": 5.471, "standard_error": 0.025, "cells": 6}, "mean_bond_length_angstrom": {"mean": 2.034, "standard_error": 0.003, "cells": 6}, "formation_energy_ev_per_atom": {"mean": -1.775, "standard_error": 0.007, "cells": 6}, "reuss_lower_bound_on_youngs_modulus_gpa": 109.314, "neighbours": {"Ga": {"O": {"number": 4.913, "median_distance_angstrom": 1.925}}, "Ge": {"O": {"number": 4.523, "median_distance_angstrom": 1.807}}, "In": {"O": {"number": 5.849, "median_distance_angstrom": 2.169}}, "O": {"Ga": {"number": 0.296, "median_distance_angstrom": 1.925}, "Ge": {"number": 0.521, "median_distance_angstrom": 1.807}, "In": {"number": 0.812, "median_distance_angstrom": 2.169}, "Sn": {"number": 1.38, "median_distance_angstrom": 2.064}}, "Sn": {"O": {"number": 5.856, "median_distance_angstrom": 2.064}}}, "notes_on_the_results": {"remarks": ["Cell 2 gave no elastic constants. They came out unstable, which this method's noise can cause.", "HSE06's highest filled and lowest empty levels at Γ, which may be a defect's, lie 2.54, 2.51, 2.53, 2.55 eV apart in the cells. It puts the six levels on each side of the gap 1.14 eV further apart, on average, than r²SCAN does.", "No Tauc gap is given, since the fitted line ends below the cells' lowest transitions.", "The cells' own indices are 2.082, 2.059, 2.088, 2.027, and those cells' mean density is 6.172 g/cm³."]}, "run_times": ["r²SCAN response to a field in our DFT code, 4 runs (96 to 101 atoms): 27 to 37 s each on one H100."]}